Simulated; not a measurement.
{"defect": "Al in place of Si", "place": "2.1 Å into the Si₀.₇₅Ge₀.₂₅ from interface 1, the (001) interface of Si₀.₇₅Ge₀.₂₅ under Si", "stack": "Si₀.₇₅Ge₀.₂₅ on Si(001)", "series": ["an impurity on one Si site of Si₀.₇₅Ge₀.₂₅ (at atom Si102) in a stack of Si₀.₇₅Ge₀.₂₅ on Si(001), by its element"], "model": "The clean cell has 240 atoms and is 12.2 × 12.2 Å in the plane. It repeats 17 Å of Si₀.₇₅Ge₀.₂₅ and 16 Å of Si, with no vacuum. The cell is a coherent (001) superlattice of 17 Å of Si₀.₇₅Ge₀.₂₅ and 16 Å of Si, with Si's r²SCAN lattice constant in the plane (a = 5.444 Å). The Si₀.₇₅Ge₀.₂₅ is compressed by 0.9%. The alloy is quasi-random, with nearly its mean composition in each plane, and its band edges are those of a small cell that was chosen to match larger random ones'. It was built from the ideal lattices, and r²SCAN relaxed its atoms and, with the alloy ordered, its period.", "method": "Plane-wave PAW DFT in our DFT code, with waves that fade out about a cutoff of 510 eV and end at 561, the one k-point (¼, ¼, ¼) and 0.01 eV of Gaussian smearing. The meta-GGA r²SCAN and the screened hybrid HSE06 each relaxed all the atoms, at a fixed lattice. The learned potential PET-MAD, which knows no charge, relaxed 46 starts near this site and proposed 8 forms. Rough neutral single points, and then the relaxed states' orbitals, suggested which charges could be stable with the Fermi level between about -0.2 and 1.1 eV on HSE06's scale below. No charge past ±4 was tried, nor past ±2 in a cell that differs from the clean one only by an O atom or an added H. r²SCAN relaxed the likeliest forms, and some that were built by rule, with the charge +1, 0 or −1. In each charge that it held, it also relaxed any new form among the lowest two that another learned potential found from those forms and 32 or more distortions. That search had two rounds, whose starts and forms are counted together, repeats included. The second had more and other distortions, and handed up to twice as many forms to r²SCAN. HSE06 relaxed the lowest of them and further starts, with the charge 0 or −1. Each charge's lowest state was then solved again, in every functional, with a free spin and a search for lower electronic states. A charge counts only if it stays at the defect. Its periodic images are removed by this study's own solution of Komsa and Pasquarello's model, with a Gaussian charge and a fitted dipole between layers of calculated permittivity, lined up at the far atoms. As a check, HSE06 relaxed each state again in a cell of twice the area, without that search. A layer's band edges are calculated apart, in the same functional on a k-mesh, and lined up by the potential at its inner atoms. They are the bulk material's, and lack a thin layer's confinement, though a monolayer's are those of the lone sheet. A crystal's have r²SCAN's shift from spin–orbit coupling, which nothing else has, and a glass's lie in the tails of its bands. No energy has vibrations or temperature.", "known_errors": "Against 10 measured levels of dangling bonds at Si and SiC under SiO₂, HSE06 was 0.58 eV off on average (28% of the gap). That failed our check, as it did no better between like cases than predicting no change. On Si its +1/0 levels were on average 0.31 eV too low (28%), and its 0/−1 levels 0.13 eV too high (12%). On SiC those of a C adatom over a second-layer C, which may not be the measured centre, were 2.01 eV too high (62%). Against 46 measured levels of main-group defects in bulk crystals, placed in the middle of such stacks' channels, HSE06 gave a value for 43, and was 0.13 eV off on average (7% of the gap). That missed our marks, but beat predicting no change between like cases. Against 24 measured levels of transition metals placed likewise, HSE06 was 0.18 eV off on average (13% of the gap). That passed our check. Against 7 measured valence offsets of heterojunctions, HSE06 was 0.12 eV off on average (23% of their size). That missed our marks, but beat predicting no change between like cases. HSE06's isotropic hyperfine couplings were a median of 22% from 9 measured ones. That missed our marks, but beat predicting no change between like cases. This stack's HSE06 barrier for holes from Si₀.₇₅Ge₀.₂₅ into Si, as a mean over its interfaces, is 0.04 eV (21%) over the median of 4 laboratories' measurements. A 4×4 k-mesh moved r²SCAN's formation energies of seven defects by up to 0.03 eV (about 1%) in a stack on Si that is 12 Å wide, and a Si vacancy's by 0.18 eV (about 5%) in one of 11 Å. The search for forms had one round unless the method says two, and it can miss a lower one, above all in a glass. After one round, a harder search put some charge over 0.1 eV lower in r²SCAN in 18 of 70 random defects, by 0.55 eV on average (19% of those formation energies) and up to 1.3. After two, a third round did so in 8 of 50 others, by 0.47 eV on average (23% of those formation energies) and up to 1.0. A state with fewer than two unpaired electrons had our DFT code's light search for lower electronic states, and its standard one lowered none of 180 such states. In 139 defects, VASP's r²SCAN levels on the same structures differed by 0.02 eV on average (0.8% of the first layer's HSE06 gap).", "notes": ["None of the other charges that were tried gave HSE06 a deep level in that range. This cell can't show a shallow level."], "conventions": "Edges, levels and orbitals count from each functional's own valence edge of Si₀.₇₅Ge₀.₂₅, where that layer comes nearest to the defect. A formation energy has the Fermi level there, and exchanges atoms with fcc Al and Si. A solid element has its r²SCAN structure, a dense k-mesh, and no spin unless it's Cr, Mn, Fe, Co or Ni. A hybrid's energy for a metal is a doubtful zero, as the program often warned there of an unstable state, and its search lowered Co and Ni by 0.1 to 0.3 eV an atom. Atoms keep their numbers in the clean stack. The near atoms' places count from the defect's centre, with z across the layers. Each is at its periodic image nearest that, so a bond may cross the cell's edge. An IAO charge is an atom's charge in our DFT code's intrinsic atomic orbitals.", "the_site_in_the_clean_stack_in_HSE06": {"atoms": [{"atom": "Si102", "bonds_angstrom": ["Si 2.354", "Si 2.360", "Si 2.360", "Si 2.360"], "bond_angles_degrees": [107.9, 108.9, 109.3, 110.1, 110.3, 110.4], "iao_charge": 0.0}]}, "band_edges_eV": {"HSE06": {"Si₀.₇₅Ge₀.₂₅": {"valence": 0.0, "conduction": 0.91}, "Si": {"valence": -0.26, "conduction": 0.86}}, "HISS": {"Si₀.₇₅Ge₀.₂₅": {"valence": 0.0, "conduction": 1.17}, "Si": {"valence": -0.28, "conduction": 1.12}}, "TASK": {"Si₀.₇₅Ge₀.₂₅": {"valence": 0.0, "conduction": 0.83}, "Si": {"valence": -0.25, "conduction": 0.76}}, "r²SCAN": {"Si₀.₇₅Ge₀.₂₅": {"valence": 0.0, "conduction": 0.57}, "Si": {"valence": -0.24, "conduction": 0.52}}, "G₀W₀ from HSE06, in the bulk crystal, on HSE06's scale, with no like correction to the defect's levels": {"known_error": "G₀W₀'s edges aren't shown to be better than the hybrids'. It has no vertex terms or vibrations, its gap of Si is 1.41 eV, or 26% over the 1.12 measured at room temperature, and a start from r²SCAN made seven crystals' gaps 6 to 15% narrower.", "Si₀.₇₅Ge₀.₂₅": {"valence": -0.55, "conduction": 0.62}, "Si": {"valence": -0.81, "conduction": 0.6}}}, "lowest held charges as the Fermi level rises through the gap of Si₀.₇₅Ge₀.₂₅": {"HSE06": ["−1"], "HISS": ["−1"], "TASK": ["−1"], "r²SCAN": ["−1"]}, "charge_states": [{"charge": "−1", "formation_energy_eV": {"HSE06": 1.06, "HISS": 1.22, "r²SCAN": 0.84}, "in_HSE06": {"net_spin_moment_mu_B": 0, "atoms": [{"atom": "Al241", "bonds_angstrom": {"Si117": 2.413, "Si92": 2.419, "Si112": 2.419, "Si97": 2.419}, "bond_angles_degrees": [107.5, 108.8, 109.2, 110.4, 110.4, 110.6], "iao_charge": -0.01}], "new_bonds_angstrom": {"Si92–Al241": 2.42, "Si97–Al241": 2.42, "Si112–Al241": 2.42, "Si117–Al241": 2.41}, "largest_move_of_a_host_atom_angstrom": {"within 5 Å": 0.06, "beyond": 0.03}, "included_correction_for_periodic_images_eV": 0.05, "near_atoms_angstrom": {"Al241": [0.0, 0.0, 0.0], "Si117": [0.62, -1.84, 1.44], "Si92": [-1.86, -0.63, -1.42], "Si112": [-0.62, 1.86, 1.42], "Si97": [1.88, 0.59, -1.4], "Si109": [-3.63, -1.22, -0.02], "Si110": [-1.24, 3.64, 0.05], "Si82": [1.26, 2.39, -2.74], "Ge106": [1.21, -3.67, 0.02], "Si107": [3.66, 1.22, -0.01], "Si90": [-2.47, 1.18, -2.74], "Si122": [1.21, 2.46, 2.75], "Si127": [2.44, -1.23, 2.77], "Si130": [-2.4, 1.24, 2.8], "Si121": [-1.17, -2.44, 2.79], "Si81": [-1.24, -2.43, -2.78], "Si87": [2.44, -1.22, -2.79]}}, "change of HSE06's formation energy in a cell of twice the area, eV": 0.0}], "charges_tried_and_not_held": {"HSE06": {"0": "a hole lay in the stack's own filled states, wholly or in part"}, "r²SCAN": {"+1": "a hole lay in the stack's own filled states, wholly or in part", "0": "a hole lay in the stack's own filled states, wholly or in part"}}, "agreement_of_the_functionals": {"formation_energies_of_one_sign": "1 of 1"}, "run_times": ["r²SCAN relaxation in our DFT code (240 atoms): 38 s on 16 vCPUs (AMD EPYC).", "search of the defect's forms with the learned potential PET-MAD, 2 runs (240 atoms): 139 to 203 s each on 16 vCPUs (AMD EPYC).", "r²SCAN single point with a search for lower states in our DFT code (240 atoms): 121 s on 16 vCPUs (AMD EPYC).", "r²SCAN rough single points on the proposed forms in our DFT code (240 atoms): 139 s on 16 vCPUs (AMD EPYC 9755).", "r²SCAN relaxation in our DFT code, 8 runs (240 atoms): 10 to 20 s each on one H100.", "relaxations with a learned potential, and not DFT, 2 runs (240 atoms): 4 to 8 s each on one shared H100.", "r²SCAN single point with a search for lower states in our DFT code (240 atoms): 11 s on one H100.", "HSE06 relaxation in our DFT code, 2 runs (240 to 480 atoms): 15 to 34 s each on one H200.", "HSE06 single point with a search for lower states in our DFT code (240 atoms): 36 s on one H200.", "HSE06 relaxation in our DFT code, 3 runs (240 to 480 atoms): 13 to 34 s each on one H100.", "HSE06 single point with a search for lower states in our DFT code (240 atoms): 39 s on one H100.", "HISS single point with a search for lower states in our DFT code (240 atoms): 75 s on one H100.", "HISS single point with a search for lower states in our DFT code (240 atoms): 59 s on one H200.", "TASK single point with a search for lower states in our DFT code (240 atoms): 15 s on one H100.", "TASK single point with a search for lower states in our DFT code (240 atoms): 140 s on 16 vCPUs (AMD EPYC)."]}